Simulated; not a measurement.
{"formula": "SrMg2(PO4)2", "space_group": "P-3", "property": "band gap", "method": {"name": "HSE06, without phonons or spin–orbit coupling, but for the values that name the coupling", "program": "dft"}, "values": {"band_gap_eV": 6.69, "gap_type": "direct", "valence_top_at": "Γ", "conduction_bottom_at": "Γ", "least_direct_gap_eV": 6.69, "band_gap_with_spin_orbit_eV": 6.69}, "structure": {"cell": {"a": 5.234, "c": 7.845}, "sites": [["Sr", "1a", 0, 0, 0], ["Mg", "2d", "1/3", "2/3", 0.3038], ["P", "2d", "1/3", "2/3", 0.7367], ["O", "2d", "1/3", "2/3", 0.5442], ["O", "6g", 0.0373, 0.4122, 0.8051]], "relaxed_in": "r²SCAN", "starting_structure": "a calculated one, made by putting other elements into a structure from the Materials Project or the Crystallography Open Database and relaxing it with the learned potential PET-OMat"}, "ground_state": {"method": "r²SCAN", "program": "dft", "energy_above_hull_meV_per_atom": 24, "band_gap_eV": 5.54, "magnetic_order": "none"}, "notes_on_the_results": {"notes": ["Spin–orbit coupling doesn't change the gap in r²SCAN on this structure, and so is taken not to change HSE06's."], "on_the_method": {"known_error": "In our tests on 19 crystals other than halides to which it gave over 6 eV, HSE06 missed the measured gap, mostly an edge of absorption, by 0.65 eV on average, and was usually too narrow."}}, "run_times": {"this_property": ["HSE06 single point with band energies (13 atoms, 24 k-points, bands at 1 k-point): 13 s on 16 vCPUs (AMD EPYC).", "r²SCAN+SOC single point with band energies (13 atoms, 48 k-points, with a search for the band edges over many further k-points): 12 s on 16 vCPUs (AMD EPYC).", "Together these used 6.7 vCPU-minutes.", "Of these, the runs added for a study of the band edges with spin–orbit coupling (methods run: r²SCAN+SOC) used 3.2 vCPU-minutes.", "A calculation may also rest on runs that weren't added for it."]}}